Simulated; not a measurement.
{"formula": "MnCrSe4", "space_group": "C2/m", "property": "one free layer's structure and bands, and the energy to peel it off the crystal", "method": {"name": "r²SCAN+rVV10", "program": "dft", "known_error": "Layers with moments or a Hubbard U are all but untested against measurement, and in our tests of r²SCAN+rVV10 on others its exfoliation energies lay within the wide scatter of measurements for three crystals and 35% under the one measurement for a fourth, and of gapless layers only graphene has been compared, whose work function it put 0.3 eV too low."}, "notes": ["Energies are for each Å² that the layer has in the crystal.", "The layer's values leave out spin–orbit coupling.", "The free layer keeps the order of spins that it has within the crystal, and no other was tried.", "r²SCAN can give a metal moments that the real one lacks, so the layer's may be false, and so may the bands that it has with them.", "The shortest contact between the crystal's layers is Se–Se.", "The layer was relaxed with about 14 Å of vacuum between its images, keeping its symmetry, and wasn't tested for distortions or unstable vibrations. Its cell is converged to about 0.3% by its stress, with any steps made between relaxations in fixed cells.", "The space group and the ground state are the bulk crystal's, as are the sizes of the errors in the later notes, though their warnings about the method hold for the layer too.", "The remaining notes are on the crystal's structure and ground state.", "Without a U, r²SCAN+rVV10 can turn an insulating sulfide or selenide with moments into a metal, as r²SCAN did GaV₄S₈ in our tests, though most such metals had no gap in HSE06 either.", "r²SCAN+rVV10 can give a metal moments that are too large, or that the real one lacks, and can choose the wrong order."], "caution": "Some of these results are doubtful; see the notes after them.", "structure": {"free_layer": {"layer_group_in_its_standard_setting": "p2/m11", "cell": {"a": 3.46, "b": 5.985, "gamma": 90.0}, "columns": ["element", "x", "y", "height_Å", "moment_within_its_sphere_μB"], "atoms": [["Mn", 0.0, 0.0, 0.0, 3.18], ["Cr", 0.5, 0.5, 0.0, 2.7], ["Se", 0.0, 0.3302, -1.481, -0.17], ["Se", 0.5, 0.8372, -1.464, -0.17], ["Se", 0.5, 0.1628, 1.464, -0.17], ["Se", 0.0, 0.6698, 1.481, -0.17]], "relaxed_in": "r²SCAN+rVV10"}, "bulk_crystal": {"cell": {"a": 12.881, "b": 3.547, "c": 6.141, "beta": 118.46}, "sites": [["Mn", "2a", 0, 0, 0], ["Cr", "2d", 0, 0.5, 0.5], ["Se", "4i", 0.1246, 0, 0.7933], ["Se", "4i", 0.3761, 0, 0.7118]], "relaxed_in": "r²SCAN+rVV10", "starting_structure": "a calculated one from the Alexandria database"}}, "values": {"exfoliation_energy_meV_per_Å2": 24.5, "exfoliation_energy_meV_per_atom": 89, "exfoliation_energy_from_a_better_stacking_meV_per_Å2": 25.1, "layer_band_gap_eV": 0.0, "layer_states_at_fermi_level_per_eV_per_atom": 0.3, "layer_work_function_eV": 5.86, "layer_magnetic_order": "ferromagnetic", "layer_net_moment_μB_per_formula_unit": 5.37, "layer_thickness_between_outermost_nuclei_Å": 2.96, "layer_strain_when_freed_percent": {"least": -2.5, "greatest": -2.4}, "layer_spacing_in_the_crystal_Å": 5.66, "shortest_contact_between_layers_Å": 3.49}, "ground_state": {"method": "r²SCAN+rVV10", "program": "dft", "energy_above_hull_meV_per_atom": 3, "magnetic_order": "ferromagnetic"}, "notes_on_the_results": {"notes": ["By an estimate from runs of rigid layers, the crystal would gain 0.6 meV/Å² by sliding its layers to another stacking."]}, "run_times": {"this_property": ["r²SCAN+rVV10 single point, 11 runs (6 atoms, spin-polarised): from 16 s (160 k-points, cell with vacuum) to 93 s (1,728 k-points) on 16 vCPUs, summing to 9.7 min.", "r²SCAN+rVV10 relaxation in a fixed cell, 5 runs (6 atoms, 144 k-points, spin-polarised, cell with vacuum, 4 steps): 14 to 51 s each on 16 vCPUs, summing to 2.2 min.", "r²SCAN+rVV10 single point with band energies (6 atoms, 160 k-points, bands at 201 k-points, spin-polarised, cell with vacuum): 39 s on 16 vCPUs (Intel Xeon).", "Together these used 3.3 vCPU-hours."]}}